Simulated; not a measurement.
{"film": "amorphous In–Ga oxide (In:Ga = 3:1)", "defect": "one H in an oxygen vacancy", "method": "Plane-wave PAW DFT in VASP 6.6.1, with the potentials In_d, Ga_d_GW, Zn, O and H, at 450 eV, in a periodic amorphous cell of about 72 metal atoms, made self-consistent at the one k-point (¼, ¼, ¼). Each run begins with a rough one in PBEsol, which in a charged cell gives a BRMIX warning, as it starts from neutral atoms. Every run is a single point at a structure that r²SCAN relaxed in our DFT code, in a cell that a learned potential had quenched. A defect's structure is a minimum from a search about one site. It needn't be the lowest there, nor its charge the stable one. The cell has one defect for about 100 O, and a uniform background cancels any charge. Its O are matched to the perfect film's by the least movement, which also names any vacant site, and a distance from the defect is from the nearest of that site and its H. r²SCAN and LAK are meta-GGAs, and HSE06 is a screened hybrid. A shift is a core electron's binding energy, as XPS sees it, less its element's mean in the perfect cell. An initial-state shift has no hole, and is that of the depth of r²SCAN's 1s level, for the metals too. A shift with the hole comes from the cost in total energy of taking an electron from one atom's O 1s, In 3d, Ga 2p or Zn 2p shell and out of the cell, while the valence electrons relax, without spin, and the atoms and the other core electrons are held. That cost less the 1s level's depth is set against its mean over eight O, or two atoms of that metal, drawn at random from the perfect cell, and the difference is added to the initial-state shift. A defect's cell is aligned with the perfect one on the levels of the half of the atoms that lie furthest from the defect. The atoms described are any hydroxyl's O, the nearest metal to any H on metal and, where electrons are trapped, the nearby metal or pair of metals whose spheres gain most s electrons in r²SCAN. Beside an H, those must also match the metals that hold the electrons in our DFT code. If that leaves no O or no metal, the most changed one is added, which is that within 4 Å whose 1s level the defect moves most, up or down. In, Ga and Zn count as bonded to O within 2.65, 2.35 and 2.5 Å, and to H within 2.45, 2.2 and 2.25, and H to O within 1.3.", "film's_making": "The film is modelled by 8 cubic, periodic and stoichiometric cells of 180 atoms, with no surface and no hydrogen of their own. A learned potential cooled each from a melt, at 10 K/ps from 1,900 to 700 K, at no pressure. r²SCAN relaxed the cells to zero pressure, though a cube keeps a shear stress of about 1 GPa, and aged them: it put a vacancy (neutral, and +2) or a proton at each O, or a hydride beside each metal atom, relaxed, undid that and relaxed again, and kept any form that was over 0.04 eV lower with no O–O or metal–metal bond. A wider search can still find lower ones. A sputtered or ALD film isn't made so, and its structure may differ.", "known_errors": "An initial-state shift can have the wrong sign beside a defect: in our first 450 or so defects, r²SCAN's hole added 0.4 to 1.0 eV at a hydroxyl, and took 0.3 to 1.0 eV from a metal with trapped electrons, 0.2 ± 0.1 from a hydride's metal and 0.1 ± 0.2 from an O beside a vacancy. Beside a charged defect that was alone, with no free carriers, the shifts would be roughly 0.2 eV higher for each positive charge and lower for each negative one, which can be 100% of them, and that isn't added. The few drawn atoms leave the zero of the shifts with a hole unsure by about 0.04 eV, or 8% of a shift of 0.5 eV. In five defects' cells, a cutoff of 600 eV or four k-points moved r²SCAN's shifts by at most 0.01 eV, or 2% of their mean size. Between gases, such shifts were within about 5% of those of PySCF with all electrons, though each metal had only two or three gases. No larger cell was tried, and no second code has repeated a film.", "lab_check": "Against hydroxyls' measured O 1s shifts in eight crystalline hydroxides and oxyhydroxides, r²SCAN's were 14% (0.16 eV) off on average, mostly too small, which passes our bar of 25%. LAK's and HSE06's were 12% off. In amorphous InGaZnO₄, ZnGa₂O₄ and ZnAl₂O₄, seven separations of O 1s from a metal's line, less the same in that metal's own oxide, were 92% (0.23 eV) off in r²SCAN, which misses that bar, though the sources themselves scatter by 0.1 to 0.3 eV. The shifts of metal–metal bonds in GaSe and InSe had the right sign and were 33% too small, but are too few for a test. No shift at a vacancy or a hydride was checked.", "series": "XPS shifts: single H atoms in oxygen vacancies in amorphous In–Ga oxide (In:Ga = 3:1)", "cell": {"name": "cell 5, site 76", "atoms_with_no_defect": "In54 Ga18 O108", "side_Å": 13.21, "film's_density_g/cm³": 6.51}, "charge": "+1", "hydrogen_is": "H on metal", "metals_about_the_vacant_site_in_the_perfect_film": "In3Ga", "atoms_within_4_Å_of_the_defect_or_described_below,_by_their_numbers_in_this_cell,_xyz_in_Å": "the vacant site: 0.17 -0.11 -0.05; H 179: 0.00 0.00 0.00; Ga 68: -1.55 -0.49 0.44; In 13: 0.92 -0.32 -2.08; In 16: 1.22 1.88 0.62; O 118: 1.97 -1.62 -0.73; O 79: -2.43 1.22 -0.15; O 103: 1.97 1.47 -1.38; In 9: 0.62 -2.83 0.31; O 170: -2.29 -1.12 -1.16; O 176: -1.24 -2.35 1.03; O 123: -1.85 0.02 2.21; O 154: 2.74 0.46 1.19; O 109: 0.65 1.41 2.61; O 106: -0.46 1.27 -2.75; O 81: -0.22 3.36 0.25; O 87: 1.22 -2.21 2.38; Ga 63: 3.46 -0.96 0.22; In 8: -1.52 2.75 -1.37; In 21: 1.86 -0.30 3.01; O 102: -0.45 -1.52 -3.26; Ga 59: -1.10 1.45 3.10; Ga 56: -1.73 -2.51 -2.17; O 98: -0.49 -3.70 -1.38", "atoms": [{"line": "O 1s of atom 118", "is": "the most changed O within 4 Å", "neighbours_(and_how_many_O_each_metal_has)": "Ga at 1.88 Å (4 O), In at 2.09 Å (5 O), In at 2.15 Å (5 O)", "from_the_defect_Å": 2.45, "in_the_perfect_film": "Ga at 1.85 Å (4 O), In at 2.10 Å (6 O), In at 2.24 Å (6 O)", "moved_from_there_Å": 0.3, "initial-state_shift_in_r²SCAN_eV": 0.52, "of_which_the_change_from_the_perfect_film_eV": 0.47, "shift_with_the_hole_eV": {"r²SCAN": 0.57, "LAK": 0.6, "HSE06": 0.58}}, {"line": "Ga 2p of atom 68", "is": "the nearest metal to an H on metal", "neighbours": "O at 1.86, 1.87, 1.97 and 2.01 Å; H at 1.69 Å; nearest metal In at 3.19 Å", "from_the_defect_Å": 1.69, "in_the_perfect_film": "O at 1.85, 1.87, 1.87, 2.02 and 2.04 Å; nearest metal In at 3.11 Å", "moved_from_there_Å": 0.03, "initial-state_shift_in_r²SCAN_eV": 0.12, "of_which_the_change_from_the_perfect_film_eV": 0.43, "shift_with_the_hole_eV": {"r²SCAN": -0.06, "LAK": -0.05, "HSE06": -0.06}}], "other_atoms_within_4_Å": {"columns": "the atom (and its neighbours), its distance from the defect in Å, its initial-state shift in r²SCAN, and the change in that from the perfect film, in eV", "rows": ["In 13 (5 O and 1 H, was 6 O) 2.17 0.39 0.35", "In 16 (5 O and 1 H, was 6 O) 2.32 0.11 0.34", "O 79 (In3Ga) 2.72 -0.07 0.07", "O 103 (In4, was In5) 2.74 0.17 0.20", "In 9 (5 O, was 6 O) 2.77 0.08 0.10", "O 170 (InGa2) 2.80 -0.21 0.07", "O 176 (In2Ga, was In3Ga) 2.85 -0.13 0.12", "O 123 (InGa2) 2.88 -0.10 0.05", "O 154 (In3Ga) 2.91 0.21 0.16", "O 109 (In2Ga) 3.03 0.18 0.14", "O 106 (In4) 3.07 0.35 0.12", "O 81 (In3Ga) 3.37 0.26 0.12", "O 87 (In4) 3.38 0.19 0.03", "Ga 63 (4 O) 3.41 0.09 0.22", "In 8 (6 O) 3.43 -0.02 0.05", "In 21 (5 O) 3.51 0.06 0.08", "O 102 (In3Ga) 3.56 0.81 0.08", "Ga 59 (4 O) 3.59 0.12 0.01", "Ga 56 (4 O) 3.72 0.29 0.09", "O 98 (InGa2) 3.88 0.55 0.12"]}, "initial-state_shifts_in_r²SCAN_of_the_cell's_107_O": {"mean_change_from_the_perfect_film_of_the_13_within_4_Å_eV": 0.13, "greatest_eV": {"here": 0.99, "at_the_same_sites_in_the_perfect_film": 0.95}, "number_over_+0.8_eV": {"here": 2, "at_the_same_sites_in_the_perfect_film": 1}}, "rough_addition_to_the_shifts_beside_the_defect_if_it_were_alone,_with_no_background_or_free_carriers,_as_a_point_charge_in_the_film's_calculated_static_permittivity_eV": 0.17, "mean_seconds_for_one_hole_on_16_vCPUs,_with_the_last_two_starting_from_r²SCAN's_orbitals": {"the start in PBEsol": 230, "r²SCAN": 351, "LAK": 570, "HSE06": 2398}, "run_times": ["r²SCAN ground state, with core levels and field gradients, in VASP, 2 runs (180 atoms): 562 to 682 s each on 16 vCPUs (AMD EPYC).", "single points with a core hole in r²SCAN, then LAK, then HSE06, in VASP, 2 runs (180 atoms): 3,483 to 3,614 s each on 16 vCPUs (AMD EPYC, Intel Xeon).", "LAK ground state, with core levels and field gradients, in VASP (180 atoms): 1,060 s on 16 vCPUs (AMD EPYC).", "HSE06 ground state, with core levels and field gradients, in VASP (180 atoms): 2,926 s on 16 vCPUs (Intel Xeon)."]}